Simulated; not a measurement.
{"formula": "NaCaBiCl6", "space_group": "P-31c", "property": "band gap", "method": {"name": "HSE06, without phonons or spin–orbit coupling, but for the values that name the coupling", "program": "dft", "known_error": "In our tests on 56 compounds of Tl, Pb or Bi, HSE06 without spin–orbit coupling missed the measured gap by 0.5 eV on average, and was usually too wide."}, "notes": ["HSE06's band edges were sought on its k-mesh, at points where the ground state's bands lie at or near their edges, and where its own levels pointed to a narrower gap. So a place that symmetry doesn't fix is usually taken from those bands, and is only rough.", "The change that spin–orbit coupling makes to the gap is from HSE06 made self-consistent with it.", "In our tests on 16 gaps under 4 eV, HSE06 with the coupling was 0.2 eV narrower than measured on average, and it can be 1 eV narrower in an ionic crystal.", "Coordinates of k are in the reciprocal axes of the conventional cell."], "values": {"band_gap_eV": 5.1, "gap_type": "indirect", "valence_top_at": "near k = (0.3, −0.15, 0.25)", "conduction_bottom_at": "Γ", "least_direct_gap_eV": 5.14, "least_direct_gap_at": "Γ", "band_gap_with_spin_orbit_eV": 4.02, "gap_type_with_spin_orbit": "indirect, but nearly direct", "least_direct_gap_with_spin_orbit_eV": 4.05}, "structure": {"cell": {"a": 6.937, "c": 11.981}, "sites": [["Na", "2b", 0, 0, 0], ["Ca", "2c", "1/3", "2/3", 0.25], ["Bi", "2d", "2/3", "1/3", 0.25], ["Cl", "12i", 0.0006, 0.3448, 0.6251]], "relaxed_in": "r²SCAN+rVV10", "starting_structure": "a calculated one from the Alexandria database"}, "ground_state": {"method": "r²SCAN+rVV10", "program": "dft", "energy_above_hull_meV_per_atom": 8, "band_gap_eV": 4.53, "band_gap_with_spin_orbit_eV": 3.47, "magnetic_order": "none"}, "run_times": {"this_property": ["HSE06 single point with band energies, 2 runs (18 atoms, 12 k-points): 34 s (bands at 1 k-point) and 45 s (bands at 4 k-points) on 16 vCPUs (Intel Xeon).", "HSE06+SOC single point with band energies (18 atoms, 12 k-points, bands at 1 k-point): 51 s on 32 vCPUs (AMD EPYC).", "Together these used 48 vCPU-minutes."]}}